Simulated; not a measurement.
{"title": "Dissociative adsorption, on bare TiN(100): SiMe₃(NHSiMe₃) dissociates at its bond to NHSiMe₃", "sort": "dissociative adsorption", "process": "Steps of this sort occur in chemical vapour and atomic layer deposition. These molecules and this surface are one of many combinations that were calculated for comparison, and need not be a working process.", "equation": "SiMe₃(NHSiMe₃) → SiMe₃* + NHSiMe₃*", "notation": "A star marks what is bound to the surface. Me is methyl and NHSiMe₃ is trimethylsilylamido.", "surface": "bare TiN(100)", "molecules": ["SiMe₃(NHSiMe₃), hexamethyldisilazane (HMDS)"], "series": [{"series": "on several surfaces: SiMe₃(NHSiMe₃) dissociates at its bond to NHSiMe₃", "what_changes": "the surface", "here": "bare TiN(100)"}, {"series": "on bare TiN(100): SiMe₃L dissociates at its bond to L", "what_changes": "the ligand L", "here": "NHSiMe₃"}], "method": {"slab": "The slab was cut from the bulk crystal, with 4 atomic layers. The lowest 2 are held at the bulk's places. The cell has r²SCAN+rVV10's own lattice constants. For this record DFT relaxed all but the 52 held atoms of the slab's 104 (Ti₅₂N₅₂), in a periodic cell of 10.77 by 10.77 Å at 90° (1.16 nm²) that is 25 Å high.", "dft": "Plane-wave PAW DFT in our DFT code, with a cutoff of 510 eV (around which the plane waves fade out), a 3×3 mesh of k-points centred on Γ, Gaussian smearing of 0.2 eV and a dipole correction. Each gas is one molecule in a box, at the same cutoff. Structures were converged on r²SCAN+rVV10's own forces, to 0.03 eV/Å unless a doubt says otherwise, by our optimiser, in which a learned potential only chooses the next point. Each energy is then a single point with a search for lower electronic states, magnetic ones included. The values in rev-vdW-DF2 and RPBE are such single points on r²SCAN+rVV10's structures, and not those methods' own minima or saddles. RPBE has no dispersion term, so can put a state that dispersion binds, as it does a large adsorbed molecule, far too high.", "search": "Paths were searched with the potential PET-MAD (PET-MAD-S 1.6, learned from r²SCAN without spin), with D3(BJ) added. From 4 choices of reacting atoms it relaxed 215 poses with the bonds half made, tried to climb from 43 of them to saddles, and drove the bonds from 20 other starts, and found 15 paths, repeats included. The choices were of these sorts: with the molecule's Si brought to an N atom bonded to five Ti, and its N to a Ti atom bonded to five N; over one Ti atom; with the molecule's Si brought to a Ti atom bonded to five N, and its N to a Ti atom bonded to five N; with only the ligand brought to a Ti atom bonded to five N. A second learned potential made 186 further searches for saddles and relaxed 200 poses of the adsorbed gas. The path that is given began as the second potential's proposal. 8 of the lowest paths were then tried in DFT. The record gives one that runs downhill from the gas if there is one, and otherwise the lowest, preferring those without side reactions. Each saddle has a negative curvature in DFT, and was followed down on both sides. A lower path, or another reaction altogether, may exist. Any barrier between the gas and the path's start wasn't searched for in DFT.", "zero_point_terms": "They are harmonic, from the vibrations of 17 atoms at and around the reacting bonds, with all the others held. Each is for r²SCAN+rVV10's own states, and needn't suit a method whose value is between others. None is given for a value whose free molecule isn't wholly among those atoms.", "warnings": "The optimiser's points go through the program's interface for dynamics, which can warn of a trajectory's energy whenever the search jumps to an unrelated structure. A real change of electronic state at a given structure shows against its single point, and is then listed as a doubt."}, "known_errors": ["This sort of step missed our check against measurements. Against 10 barriers from the gas to the dissociation of H₂, CH₄ and NH₃ on elemental metals, derived from experiments, r²SCAN+rVV10 was off by 0.34 eV on average (55% of their mean size), and too low in 9. Of 24 differences over 0.3 eV between those cases, r²SCAN+rVV10 had the right sign in 24, and was off by 0.26 eV (35%) on average. Most of the references are for a rigid face, where ours relaxes. That of H₂ on Ru is on the way in from the gas, where ours is a later saddle. No precursor was checked.", "In 97 random steps of this kind, searched with one potential, a second search with twice the tries found a path more than 0.1 eV lower, or one with no barrier, in 16, where barriers averaged 0.9 eV. Three slower ones hadn't ended, and neither search can find a mechanism that wasn't among its routes.", "On our structures, mostly of non-metals, VASP's single points repeated 133 of r²SCAN+rVV10's barriers to 0.008 eV on average (1% of their mean size), and 159 reaction energies to 0.012 eV (1%). A finer k-mesh moved such values by under 0.01 eV on average (under 1%), and by 0.17 eV at most.", "Reactions weren't tested so.", "Energies are electronic ones, extrapolated to no smearing, with no zero-point, thermal or entropy terms and no spin–orbit coupling. They hold for this slab and coverage, and the slab's size wasn't varied for this case."], "doubts": ["Some of these results are doubtful; see the notes after them."], "reacting_bonds": {"site_and_mechanism": "with the molecule's Si brought to an N atom bonded to five Ti, and its N to a Ti atom bonded to five N", "bonds_to_break": ["Si105–N122"], "pairs_that_the_search_drew_together": ["Si105–N100", "N122–Ti90"]}, "outcome": "One saddle was found on the path.", "values": [{"quantity": "barrier", "definition": "The energy of the saddle less that of the adsorbed complex. The path itself starts 0.26 eV above the latter, and no barrier between those two was calculated.", "eV": {"r²SCAN+rVV10": 0.38, "rev-vdW-DF2": 0.49, "RPBE": 1.2}, "agreement": "The slab's 2 methods with dispersion span 0.11 eV, or 29% of r²SCAN+rVV10's value.", "zero_point_term_to_add_eV": {"r²SCAN+rVV10": -0.02}}, {"quantity": "saddle's energy from the gas", "definition": "The energy of the saddle less that of the reactants apart. It's negative where the saddle lies below the gas's level.", "eV": {"rev-vdW-DF2": -0.28, "RPBE": 2.02}}, {"quantity": "reverse barrier", "definition": "The energy of the saddle less that of the path's end.", "eV": {"r²SCAN+rVV10": 0.0, "rev-vdW-DF2": 0.0, "RPBE": 0.05}, "agreement": "The slab's 2 methods with dispersion span 0.00 eV.", "zero_point_term_to_add_eV": {"r²SCAN+rVV10": -0.01}}, {"quantity": "largest rise", "definition": "Each method's own largest rise from one state to a later one, between the reactants and the products, among the states that it calculated. In r²SCAN+rVV10 it's from the adsorbed complex to the saddle.", "eV": {"r²SCAN+rVV10": 0.38, "rev-vdW-DF2": 0.49, "RPBE": 2.02}, "agreement": "The slab's 2 methods with dispersion span 0.11 eV, or 29% of r²SCAN+rVV10's value.", "zero_point_term_to_add_eV": {"r²SCAN+rVV10": -0.02}}, {"quantity": "adsorption energy", "definition": "The energy of the adsorbed complex less that of the reactants apart. It's negative where the gas binds, before it reacts. Only places near the reacting sites were searched.", "eV": {"r²SCAN+rVV10": -1.0, "rev-vdW-DF2": -0.77, "RPBE": 0.81}, "agreement": "The slab's 2 methods with dispersion agree on the sign, and span 0.23 eV, or 23% of r²SCAN+rVV10's value. RPBE, without dispersion, has the opposite sign to r²SCAN+rVV10."}, {"quantity": "reaction energy", "definition": "The energy of the path's end less that of the reactants apart. It's negative where the step releases energy. The product is the minimum in which this path ends, and may not be the lowest.", "eV": {"rev-vdW-DF2": -0.28, "RPBE": 1.97}}, {"quantity": "reaction energy to the lowest product found", "definition": "The same equation's energy, to the lowest product of a separate search over sites and conformers, which a learned potential proposed and DFT relaxed. No path to that product was calculated. This case's series take this value. Its route or site, before it relaxed: with the molecule's Si brought to an N atom bonded to five Ti, and its N to a Ti atom bonded to five N. In it Ti90 is bonded to N77, N98, N99, N103 and N100; N100 is bonded to Si105, Ti88, Ti87, Ti91, Ti90 and Ti65; Si105 is bonded to N100, C114, C106 and C110; N122 is bonded to H132, Si119 and Ti81.", "eV": {"rev-vdW-DF2": -0.68, "RPBE": 1.31}}], "notes": ["No rate is given, since the barrier or the vibrations that were calculated don't support one.", "rev-vdW-DF2's values are less sure, since the program warned of the saddle, the path's end and the adsorbed complex (density in vacuum).", "RPBE's values are less sure, since the program warned of the saddle, the path's end and the adsorbed complex (density in vacuum)."], "states": {"about": "All of these are r²SCAN+rVV10's, unless a key names another method. An atom's number is its place in the cell, and a bonded neighbour is any atom within about 1.3 times the sum of the covalent radii, which at a saddle can be a mere contact. Energies count from the surface before the step, with any arriving gas far away. An imaginary wavenumber is from DFT's curvature along a direction that the optimiser's model gave, so its size is a lower limit. Stiff vibrations are the harmonic ones above 1300 cm⁻¹, of the atoms around the reacting bonds alone. Where a molecule has no bound empty level, its LUMO is a state of its box. A d band's centre is taken from 10 eV below the Fermi level to 5 eV above. The dipole is the whole cell's, and is positive where its positive end is on top.", "in_order": [{"state": "the surface before the step", "is": "a minimum", "bonded_neighbours_Å": {"Ti90": "N77 2.00, N99 2.12, N100 2.12, N98 2.12, N103 2.12", "N100": "Ti87 2.12, Ti88 2.12, Ti91 2.12, Ti90 2.12, Ti65 2.16"}, "bader_charges_e": {"Ti90": 1.84, "N100": -1.78}, "work_function_eV": 2.79, "d_band_centres_from_the_fermi_level_eV": {"Ti90": 0.6}, "dipole_e_Å": -0.14}, {"state": "the arriving gas", "is": "a molecule of Si₂C₆H₁₉N", "lengths_Å": {"Si105–N122": 1.73}, "stiff_vibrations_per_cm": [3569], "bonded_neighbours_Å": {"Si105": "N122 1.73, C110 1.87, C114 1.87, C106 1.87", "N122": "H132 1.01, Si105 1.73, Si119 1.73"}, "bader_charges_e": {"Si105": 3.02, "N122": -1.99}, "homo_lumo_gap_eV": {"r²SCAN+rVV10": 5.46}}, {"state": "the adsorbed complex", "is": "a minimum off the path, the lowest that was found with the gas whole, which may lie at another site", "energy_eV": -1.0, "lengths_Å": {"Si105–N122": 1.75, "H112–Ti87": 2.36, "H123–Ti81": 2.4}, "stiff_vibrations_per_cm": [3447], "bonded_neighbours_Å": {"Ti81": "N68 2.02, N94 2.12, N102 2.12, N98 2.12, N103 2.13", "Ti87": "N74 2.03, N95 2.12, N96 2.12, N99 2.13, N100 2.13", "Si105": "N122 1.75, C106 1.87, C114 1.87, C110 1.88", "H112": "C110 1.10", "H123": "C118 1.10"}, "bader_charges_e": {"Ti81": 1.84, "Ti87": 1.84, "Si105": 3.01, "H112": -0.01, "N122": -2.0, "H123": 0.0, "sum over the atoms from the gas": -0.1}, "work_function_eV": 2.43, "dipole_e_Å": 0.08}, {"state": "the path's start", "is": "a minimum", "energy_eV": -0.74, "lengths_Å": {"Si105–N122": 1.98, "Si105–N100": 1.8, "N122–Ti90": 2.19}, "other_bonds_since_the_reactants": "Ti88–C110 formed"}, {"state": "the saddle", "is": "a saddle", "lengths_Å": {"Si105–N122": 2.59, "Si105–N100": 1.77, "N122–Ti90": 2.06}, "imaginary_wavenumber_per_cm": 35, "stiff_vibrations_per_cm": [3480], "bonded_neighbours_Å": {"Ti90": "N98 2.02, N122 2.06, N99 2.11, N103 2.16, N77 2.19, N100 2.29", "N100": "Si105 1.77, Ti88 2.21, Ti87 2.24, Ti91 2.24, Ti90 2.29, Ti65 2.37", "Si105": "N100 1.77, C114 1.89, C106 1.90, C110 1.96"}, "bader_charges_e": {"Ti90": 1.96, "N100": -2.12, "Si105": 2.95, "N122": -1.74, "sum over the atoms from the gas": 0.06}, "work_function_eV": 2.74, "dipole_e_Å": -0.13, "other_bonds_since_the_reactants": "Ti88–C110 formed"}, {"state": "the path's end", "is": "a minimum", "lengths_Å": {"Si105–N122": 2.79, "Si105–N100": 1.76, "N122–Ti90": 2.04}, "stiff_vibrations_per_cm": [3494], "bonded_neighbours_Å": {"Ti90": "N98 2.02, N122 2.04, N99 2.12, N103 2.15, N77 2.22, N100 2.31", "N100": "Si105 1.76, Ti88 2.22, Ti91 2.24, Ti87 2.24, Ti90 2.31, Ti65 2.42", "Si105": "N100 1.76, C114 1.88, C106 1.90, C110 1.94"}, "bader_charges_e": {"Ti90": 1.97, "N100": -2.12, "Si105": 2.96, "N122": -1.73, "sum over the atoms from the gas": 0.07}, "work_function_eV": 2.73, "dipole_e_Å": -0.12, "other_bonds_since_the_reactants": "Ti88–C110 formed"}]}, "structures": {"about": "Positions in Å of the reacting groups and the atoms that hold them, with the vacuum along +z. The slab is periodic in its plane, so two bonded atoms may be printed a cell apart. The minima and saddles are r²SCAN+rVV10's.", "the path's start": "Ti65 5.39 5.38 10.29; N77 5.80 3.32 10.25; Ti87 3.22 4.96 12.27; Ti88 4.96 7.54 12.31; Ti90 5.79 3.20 12.35; Ti91 7.55 5.81 12.27; N98 6.22 1.22 12.38; N99 3.71 2.89 12.36; N100 5.38 5.40 12.55; N103 7.90 3.72 12.35; Si105 5.38 5.42 14.35; C106 7.15 5.87 15.03; H107 8.00 5.31 14.62; H108 7.38 6.94 15.01; H109 7.13 5.57 16.09; C110 4.85 7.34 14.81; H111 5.45 8.21 14.49; H112 5.09 7.27 15.87; H113 3.79 7.61 14.75; C114 3.65 4.91 15.02; H115 3.41 3.85 14.96; H116 2.82 5.49 14.58; H117 3.61 5.21 16.07; C118 4.25 1.10 15.23; Si119 5.63 2.29 15.70; C120 7.21 1.29 15.87; C121 5.22 3.00 17.39; N122 5.94 3.53 14.51; H123 3.40 1.60 14.76; H124 3.87 0.58 16.11; H125 4.62 0.31 14.57; H126 7.48 0.80 14.92; H127 8.06 1.92 16.16; H128 7.11 0.51 16.62; H129 5.28 2.21 18.14; H130 4.22 3.42 17.43; H131 5.93 3.78 17.67; H132 6.96 3.57 14.47", "the saddle": "Ti65 5.39 5.38 10.27; N77 5.80 3.32 10.28; Ti87 3.22 4.95 12.26; Ti88 4.96 7.56 12.27; Ti90 5.81 3.18 12.47; Ti91 7.55 5.81 12.26; N98 6.22 1.21 12.34; N99 3.72 2.89 12.38; N100 5.38 5.42 12.64; N103 7.90 3.72 12.35; Si105 5.32 5.67 14.39; C106 7.05 5.77 15.18; H107 7.85 5.22 14.66; H108 7.37 6.81 15.29; H109 7.00 5.32 16.18; C110 4.86 7.51 14.85; H111 5.53 8.33 14.58; H112 4.98 7.41 15.94; H113 3.82 7.83 14.70; C114 3.77 4.94 15.17; H115 3.56 3.91 14.88; H116 2.90 5.58 14.95; H117 3.88 4.97 16.26; C118 4.17 0.95 15.21; Si119 5.70 1.94 15.67; C120 7.15 0.75 15.79; C121 5.44 2.62 17.40; N122 6.02 3.18 14.52; H123 3.37 1.58 14.80; H124 3.76 0.44 16.09; H125 4.40 0.14 14.51; H126 7.37 0.28 14.83; H127 8.06 1.26 16.12; H128 6.95 -0.05 16.51; H129 5.39 1.80 18.13; H130 4.51 3.18 17.49; H131 6.26 3.28 17.70; H132 7.01 3.41 14.62", "the path's end": "Ti65 5.39 5.38 10.25; N77 5.80 3.32 10.29; Ti87 3.22 4.95 12.26; Ti88 4.95 7.57 12.26; Ti90 5.82 3.17 12.50; Ti91 7.55 5.81 12.26; N98 6.22 1.20 12.33; N99 3.73 2.89 12.39; N100 5.38 5.43 12.67; N103 7.89 3.72 12.36; Si105 5.31 5.75 14.41; C106 7.03 5.76 15.21; H107 7.82 5.22 14.67; H108 7.36 6.79 15.36; H109 6.97 5.28 16.19; C110 4.85 7.57 14.88; H111 5.53 8.38 14.60; H112 4.97 7.47 15.97; H113 3.82 7.88 14.72; C114 3.81 4.94 15.21; H115 3.64 3.91 14.91; H116 2.91 5.54 15.01; H117 3.95 4.95 16.30; C118 4.15 0.91 15.22; Si119 5.73 1.82 15.66; C120 7.12 0.55 15.77; C121 5.53 2.49 17.41; N122 6.07 3.06 14.53; H123 3.38 1.58 14.82; H124 3.72 0.42 16.09; H125 4.33 0.10 14.50; H126 7.33 0.07 14.80; H127 8.05 1.01 16.10; H128 6.87 -0.25 16.48; H129 5.47 1.68 18.13; H130 4.63 3.10 17.51; H131 6.38 3.12 17.70; H132 7.02 3.39 14.69"}, "notes_on_the_results": {"doubts": ["The program warned of the electronic state or energy of the lowest product (density in vacuum).", "The program warned of the lowest product in rev-vdW-DF2 (density in vacuum).", "The program warned of the lowest product in RPBE (density in vacuum).", "In the saddle the molecule comes within 2.8 Å of its periodic image, so the values are those of a crowded layer.", "The program warned of the electronic state or energy of the path's start (density in vacuum).", "The program warned of the electronic state or energy of the saddle (density in vacuum).", "The program warned of the electronic state or energy of the path's end (density in vacuum).", "The program warned of the electronic state or energy of the adsorbed complex (density in vacuum)."]}, "run_times": ["search for the step's paths with the learned potential PET-MAD and D3(BJ) (132 atoms): 5,284 s on 16 vCPUs (Intel Xeon).", "first guesses at the step's saddles with the learned potential PET-MAD and D3(BJ) (132 atoms): 425 s on 16 vCPUs (Intel Xeon).", "searches for saddles and their ends with a learned potential, and not DFT, 3 runs (132 atoms): 42 to 547 s each on one shared H100.", "turning groups about their bonds, with no energies: 2 s on 4 vCPUs (AMD EPYC).", "relaxations with a learned potential, and not DFT, 2 runs (132 atoms): 34 to 70 s each on one shared H100.", "checks of the proposed structures with the learned potential PET-MAD and D3(BJ), 2 runs (132 atoms): 41 to 348 s each on 8 vCPUs (Intel Xeon).", "r²SCAN+rVV10 relaxation in our DFT code, with the learned potential PET-MAD choosing the steps, 9 runs (104 to 132 atoms): 171 to 905 s each on 16 vCPUs (AMD EPYC, Intel Xeon).", "r²SCAN+rVV10 single point in our DFT code, with a search for lower electronic states, 12 runs (104 to 132 atoms): 562 to 3,258 s each on 16 vCPUs (AMD EPYC, AMD EPYC 9755, Intel Xeon, Intel Xeon 6975P-C).", "r²SCAN+rVV10 relaxation of a molecule in our DFT code, with the learned potential PET-MAD choosing the steps (28 atoms): 52 s on 8 vCPUs (AMD EPYC).", "r²SCAN+rVV10 single point of a molecule in our DFT code, with a search for lower electronic states (28 atoms): 41 s on 8 vCPUs (AMD EPYC).", "r²SCAN+rVV10 search for saddles and their ends in our DFT code, with the learned potential PET-MAD choosing the steps (132 atoms): 6,160 s on 16 vCPUs (Intel Xeon).", "search for the lowest product with the learned potential PET-MAD and D3(BJ) (132 atoms): 541 s on 16 vCPUs (AMD EPYC).", "rev-vdW-DF2 single point in our DFT code, with a search for lower electronic states, 2 runs (104 to 132 atoms): 604 to 1,660 s each on 16 vCPUs (AMD EPYC, Intel Xeon).", "RPBE single point in our DFT code, with a search for lower electronic states, 2 runs (104 to 132 atoms): 400 to 472 s each on 16 vCPUs (AMD EPYC).", "rev-vdW-DF2 single point of a molecule in our DFT code, with a search for lower electronic states (28 atoms): 65 s on 8 vCPUs (Intel Xeon).", "RPBE single point of a molecule in our DFT code, with a search for lower electronic states (28 atoms): 36 s on 8 vCPUs (Intel Xeon).", "rev-vdW-DF2 single points on 3 structures in our DFT code, with a search for lower electronic states (132 atoms): 1,406 s on 16 vCPUs (AMD EPYC).", "RPBE single points on 3 structures in our DFT code, with a search for lower electronic states (132 atoms): 1,669 s on 16 vCPUs (Intel Xeon).", "r²SCAN+rVV10 force constants by finite differences in our DFT code, 4 runs (104 to 132 atoms): 2,301 to 8,935 s each on 16 vCPUs (AMD EPYC, Intel Xeon).", "r²SCAN+rVV10 force constants by finite differences in our DFT code (28 atoms): 359 s on 8 vCPUs (AMD EPYC)."]}